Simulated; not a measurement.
{"formula": "PHF2", "space_group": "P2_12_12_1", "property": "electric field gradients and quadrupole couplings", "method": {"name": "r²SCAN+rVV10", "program": "dft", "known_error": "In our tests on 74 crystals, 83 quadrupole couplings of various elements lay typically 10% from the measured ones, and within 25% four times in five, though small ones can be far off."}, "notes": ["The gradients are for atoms at rest. Vzz is the tensor's principal value of largest size. A coupling is the size of eQVzz/h, for the isotope's tabulated quadrupole moment Q (Stone, IAEA, INDC(NDS)-0833, 2021). A site's number counts its element's sites in the structure's order.", "Our tests had no ²H.", "The remaining notes are on the crystal's structure and ground state.", "In a crystal of molecules, the gap in r²SCAN+rVV10 was typically 35 to 45% narrower than by G₀W₀ in our tests."], "values": {"sites": {"P": {"Vzz_1e21_V_per_m2": -19.8, "asymmetry": 0.43}, "H": {"Vzz_1e21_V_per_m2": 1.55, "asymmetry": 0.03, "Vzz_axis": "towards a neighbouring P", "isotope": "2H", "quadrupole_coupling_size_MHz": 0.107, "highest_NQR_line_MHz": 0.081}, "F1": {"Vzz_1e21_V_per_m2": 16.7, "asymmetry": 0.24}, "F2": {"Vzz_1e21_V_per_m2": 17.7, "asymmetry": 0.17}}}, "structure": {"cell": {"a": 4.283, "b": 6.121, "c": 7.535}, "sites": [["P", "4a", 0.2134, 0.1007, 0.0725], ["H", "4a", 0.0052, 0.9485, -0.0053], ["F", "4a", 0.0438, 0.0767, 0.6484], ["F", "4a", 0.0328, 0.1343, 0.256]], "relaxed_in": "r²SCAN+rVV10", "starting_structure": "a calculated one from the Materials Project"}, "ground_state": {"method": "r²SCAN+rVV10", "program": "dft", "energy_above_hull_meV_per_atom": 186, "magnetic_order": "none"}, "notes_on_the_results": {"notes": ["Among the atoms of H, Vzz lies along 4 different directions."]}, "run_times": {"this_property": ["r²SCAN+rVV10 single point with electric field gradients (16 atoms, 200 k-points): 21 s on 4 vCPUs (Intel Xeon)."]}}